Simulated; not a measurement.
{"formula": "Mn2VO6", "space_group": "P4_2/mnm", "property": "band gap", "method": {"name": "HSE06, without phonons or spin–orbit coupling", "program": "dft", "known_error": "In our tests on 44 magnetic insulators of 3d metals, HSE06 missed the measured gap, mostly an edge of absorption, by 0.7 eV on average, and was usually too wide."}, "notes": ["The least direct gap is taken within one spin.", "HSE06 can hold up moments and open a false gap in a compound that is really a metal, as many with one d electron or a mixed valence are.", "The remaining notes are on the crystal's structure and ground state.", "r²SCAN+U can choose the wrong magnetic order, or give one to a crystal that really has none."], "caution": "The crystal's structure or ground state is in some doubt; see the notes after the results.", "values": {"band_gap_eV": 1.21, "gap_type": "indirect", "valence_top_at": "R", "conduction_bottom_at": "Γ", "least_direct_gap_eV": 1.69, "least_direct_gap_at": "Γ", "sizes_of_the_largest_moments_within_atomic_spheres_μB": {"Mn": 2.69, "V": 0.81}}, "structure": {"cell": {"a": 4.432, "c": 8.703}, "sites": [["Mn", "4e", 0, 0, 0.3331], ["V", "2a", 0, 0, 0], ["O", "4f", 0.305, 0.305, 0], ["O", "8j", 0.3051, 0.3051, 0.3328]], "relaxed_in": "r²SCAN+U (U = 1.7 eV on Mn and 1 eV on V)", "starting_structure": "a calculated one from the Alexandria database"}, "ground_state": {"method": "r²SCAN+U", "program": "dft", "energy_above_hull_meV_per_atom": 16, "band_gap_eV": 0.25, "magnetic_order": "ferromagnetic"}, "notes_on_the_results": {"notes": ["Both edges belong to the majority spin.", "The remaining notes are on the crystal's structure and ground state.", "The gap depends on the magnetic order: on the k-points of the final runs in r²SCAN+U, an order with opposed spins at +15.6 meV per Mn or V atom has a gap about 0.4 eV wider than the given order's."]}, "run_times": {"this_property": ["HSE06 single point with band energies, 2 runs (18 atoms, 75 k-points, spin-polarised): 62 s (bands at 7 k-points) and 64 s (bands at 5 k-points) on 16 vCPUs (AMD EPYC)."]}}